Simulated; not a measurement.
{"formula": "Na3AgO2", "space_group": "Ibam", "property": "point defect", "of": {"defect": "C on O's site"}, "method": {"name": "r²SCAN supercell at one k-point, searched from several starting structures in PBEsol, corrected for its size, and set against HSE06's band edges", "program": "VASP 6.6.1, with our DFT code for the band edges and the permittivity, and pydefect 0.10.1 for the correction", "known_error": "Twenty-four acceptors' levels were 0.26 eV from measured ones on average, and mostly too deep; formation energies were 0.5 eV off for Schottky and Frenkel pairs, nearly all in halides, and a like calculation of neutral oxygen vacancies was 0.8 eV off."}, "notes": ["Charges from +4 to −2 were calculated, in a supercell of 60 atoms whose images lie 10.2 Å apart. There, at one mean-value k-point, away from Γ, VASP relaxed 30 defect structures with PBEsol, and then, with r²SCAN, the best at each charge that the defect held. A relaxation stops, often at its first step in the second functional, once it is predicted to gain under 4 meV more in the first or 8 meV in the second, and that gain is counted. One that runs out of steps may have up to 50 meV left. The size correction (after Kumagai and Oba) uses a static permittivity of 6.8 to 7.1 by axis.", "O₂ is taken as no richer than at 1000 K and 1 bar, and all else is at 0 K.", "The remaining notes are on the crystal's structure and ground state.", "r²SCAN puts Cu's and Ag's filled d levels too high, so such a compound's gap is typically 0.8 to 1.5 eV too narrow, and can close."], "caution": "Some of these results are doubtful; see the notes after them.", "structure": {"cell": {"a": 5.432, "b": 10.843, "c": 5.882}, "sites": [["Na", "4a", 0, 0, 0.25], ["Na", "8g", 0, 0.2604, 0.25], ["Ag", "4d", 0.5, 0, 0], ["O", "8j", 0.2258, 0.1353, 0]], "relaxed_in": "r²SCAN", "starting_structure": "a measured one from the Crystallography Open Database"}, "values": {"host_band_gap_eV": 2.28, "stable_charges": [1, 0, -1], "transition_levels": [{"charges": "+1/0", "above_valence_band_eV": 1.02, "below_conduction_band_eV": 1.26}, {"charges": "0/-1", "above_valence_band_eV": 1.99, "below_conduction_band_eV": 0.29}], "formation_energy_with_fermi_level_at_valence_band_top_eV": {"+3": 8.8, "+2": 8.7, "+1": 8.04, "0": 9.06, "-1": 11.04, "-2": 14.04}, "formation_energy_with_fermi_level_in_mid_gap_eV": 9.06, "growth_for_these_energies": {"favours_the_defect": "most", "chemical_potentials_from_elements_at_0_K_eV": {"C": -3.71, "O": -1.73}, "in_equilibrium_with": ["elemental Ag", "solid Na₂O from the Materials Project", "solid Na₂CO₃ from the Materials Project"]}, "unpaired_electrons": {"+1": 1, "0": 2, "-1": 1}, "capture_of_a_carrier": {"charge_before": 1, "captures": "electron", "zero_phonon_line_eV": 1.25, "relaxation_energy_eV": 0.6, "mean_phonon_energy_meV": 101, "huang_rhys_factor": 5.9, "classical_barrier_to_nonradiative_capture_eV": 0.18, "emission_peak_if_radiative_eV": 0.66, "emission_width_at_300_K_eV": 0.59}}, "ground_state": {"method": "r²SCAN", "program": "our DFT code", "energy_above_hull_meV_per_atom": 0, "magnetic_order": "none"}, "notes_on_the_results": {"notes": ["Aligned by the mean electrostatic potential, HSE06's valence-band top lies 0.53 eV below r²SCAN's, and its conduction-band bottom 0.20 eV above r²SCAN's, whose gap is 1.55 eV with the supercell's settings. Unless it is said below, a deep level stays put while those edges move, so its depth changes by that edge's shift.", "At a charge of −1, with one unpaired electron and 67% of the atoms' spin on one C, it has 1 Ag at 2.03 Å and 6 Na at 2.46 to 2.51 Å, where O had 1 Ag at 2.09 Å and 6 Na at 2.35 to 2.41 Å. At a charge of 0, with two unpaired electrons and 71% of the atoms' spin on one C and one O, it has 1 O at 1.30 Å, 1 Ag at 2.07 Å and 2 Na at 2.53 Å, where O had 1 Ag at 2.09 Å and 6 Na at 2.35 to 2.41 Å (of which 4 Na are now 2.56 to 2.73 Å away), and one O atom has moved 3.0 Å towards the defect's site. At a charge of +1, with one unpaired electron and 69% of the atoms' spin on one C and one O, it has 1 O at 1.24 Å, 1 Ag at 2.01 Å and 1 Na at 2.54 Å, where O had 1 Ag at 2.09 Å and 6 Na at 2.35 to 2.41 Å (of which 5 Na are now 2.60 to 2.86 Å away), and lies 0.3 Å off the site, and one O atom has moved 3.1 Å towards the defect's site.", "At a charge of +2 it or the atoms near it can rearrange, but the best such structure that was found misses being stable by 0.66 eV where it comes nearest: it has 1 O at 1.20 Å and 3 Na at 2.44 to 2.58 Å, where O had 1 Ag at 2.09 Å and 6 Na at 2.35 to 2.41 Å (of which 3 Na are now 2.64 to 4.50 Å away and 1 Ag is now 3.93 Å away), and lies 2.4 Å off the site, and one O atom has moved 1.1 Å towards the defect's site.", "At a charge of +1 the defect can capture an electron from the conduction-band bottom, which frees 1.25 eV. The atoms then move, by 2.1 amu^½ Å in mass-weighted distance, and give 0.60 eV to phonons, so the emission peaks at 0.66 eV. Of that relaxation, 0.24 eV is the correction for the cell's size, mostly for the ions' polarisation beyond it. The motion and its forces are only those within the cell. By the forces that set off that motion, the phonons' mean energy is 101 meV, and so the Huang–Rhys factor is 5.9. That makes the band 0.58 eV wide at half its height in the cold, and 0.59 eV at 300 K. The two states' parabolas cross 0.18 eV up, which is the classical barrier to capture without light. Any error in HSE06's gap passes into these energies. Stiff modes rule the phonons' mean energy, so the Huang–Rhys factor is a lower bound. In our tests in GaN, this method's emission peaks were 0.15 to 0.9 eV too low.", "With the Fermi level at the valence-band top, the formation energy is 9.68 eV at a charge of +4. By these runs that charge is never stable, and in a larger cell the defect may not keep it.", "The size correction reaches 2.4 eV, so the energy at a charge of +3 is less sure. Each charge's spin was chosen at a k-point that splits degenerate levels, and in PBEsol unless another came close there, so a higher one may be the true one. Only the nearest neighbours are listed, so longer bonds may be left out.", "The remaining notes are on the crystal's structure and ground state.", "Learned potentials relaxed some other structures of this formula and put them higher, and DFT didn't calculate them, so one may still be lower."]}, "run_times": {"this_property": ["Our DFT code, r²SCAN single point (12 atoms, 72 k-points): 8 s on 4 vCPUs (AMD EPYC).", "Our DFT code, HSE06 single point with band energies (12 atoms, 75 k-points, bands at 1 k-point): 37 s on 16 vCPUs (AMD EPYC).", "Our DFT code, r²SCAN single point with band energies (12 atoms, 135 k-points, bands at 4 k-points): 12 s on 4 vCPUs (AMD EPYC).", "Our DFT code, r²SCAN DFPT Γ-point phonons, permittivity and Born charges with their ground state (12 atoms, 96 k-points, further k-points of its own for the field's response): 38 s on 16 vCPUs (AMD EPYC).", "pydefect, finite-size charge corrections, 31 runs: 2 to 3 s each on 4 vCPUs (Intel Xeon), summing to 68 s.", "Its runs, timed or not, include those on the perfect crystal, and any on an element, but not those behind its hull of competing phases."]}}